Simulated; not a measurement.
{"material": "amorphous Ge₃₀S₂₈Te₂₆Se₁₆", "family": "selector and phase-change alloys", "design": {"base": "Te", "second": "Se", "second_percent": 16, "third": "Ge", "third_percent": 30, "fourth": "S", "fourth_percent": 28}, "nominal_atomic_percent": {"Ge": 30.0, "S": 28.0, "Se": 16.0, "Te": 26.0}, "method": "One cell of this glass, which learned potentials quenched from the melt and DFT then relaxed. One cell's values scatter about the glass's. The melts were cooled under a load, which was chosen to bring six trial glasses near their measured densities. So fast a quench leaves more disorder than a real glass has, and the composition may really crystallise or unmix. VASP then calculated the cells in r²SCAN+rVV10 at one k-point, without spin. A cell counts as relaxed if no force is over 0.15 eV/Å. A learned potential proposes how the ions follow a strain or a field, and directions in which it slides are pinned. That can leave one cell's modulus a fifth too high. The moduli are Voigt's averages, an upper bound. Neighbours are counted within 0.4 Å of the sum of their covalent radii but not across four-membered rings, and their means are over the atoms. The mean bond length averages each kind of bond's median. The formation energy is from the elements' crystals and molecules, whose runs had their own cutoff and k-meshes, with no correction. The electrons' responses are plain r²SCAN's. The spectrum is of independent electrons on a finer mesh, with the empty bands raised by HSE06's shift. Tauc's line is fitted where α is 100,000 to 400,000 per cm. The index is at 1550 nm, from that spectrum alone. The index leaves out the defects' absorption, below the Tauc gap or under 0.25 eV in r²SCAN. A nearly gapless cell's index can be a fifth from the others'.", "check_against_measurements": {"summary": "Against measurements on chalcogenide films and glasses, this method's mean error, and its root-mean-square error in a change, were: density 3% low and 4% (32 cases, and 1 with no value); Young's modulus 14% low and 20% (32 cases); index 7% high and 11% (18 cases); dielectric constant κ 4% high and 24% (8 cases, and 2 with no value); Tauc gap 22% low and 29% (27 cases). Over amorphous materials of all sorts, they were 1% high and 2% for 50 bond lengths, and 1% high and 13% for 53 coordination numbers. Between like materials the Tauc gap did no better than predicting no change. There were too few cases to judge dielectric constant κ. No formation energy or thermal conductivity was compared.", "properties": {"density": {"bar": "met", "least_change_taken_as_resolved": "10%"}, "Young's modulus": {"bar": "missed, with an error in a change of 20%, against a bar of 13% and 44% for predicting no change", "least_change_taken_as_resolved": "22%"}, "refractive index": {"bar": "missed, with an error in a change of 11%, against a bar of 3.5% and 22% for predicting no change", "least_change_taken_as_resolved": "13%"}, "mean bond length": {"bar": "missed, with an error in a change of 2.7% among films, against a bar of 2% and 22% for predicting no change", "least_change_taken_as_resolved": "4%"}, "mean coordination number": {"bar": "missed, with an error in a change of 13% (15% among films), against a bar of 10% and 69% for predicting no change", "least_change_taken_as_resolved": "17%"}}, "failed": {"Tauc gap, between like materials": "an error in a change of 29%, against a bar of 9% and 24% for predicting no change"}}, "atoms_in_the_cell": {"Ge": 30, "S": 28, "Se": 16, "Te": 26}, "density_g_per_cm3": 4.178, "youngs_modulus_gpa": 20.925, "mean_coordination": 2.64, "mean_bond_length_angstrom": 2.43, "formation_energy_ev_per_atom": -0.144, "static_dielectric_constant": 11.858, "refractive_index": 2.778, "tauc_gap_ev": 1.274, "bulk_modulus_gpa": 13.708, "shear_modulus_gpa": 8.4, "electronic_dielectric_constant": 7.507, "hse06_gap_between_levels_at_gamma_ev": 1.512, "failures": [], "structure_from_the_learned_potential": {"cubic_cell_side_angstrom": 14.382, "positions_angstrom": {"Ge": [[6.851, 9.252, 0.718], [2.945, 13.66, 8.554], [7.816, 12.139, 1.888], [5.29, 8.458, 6.731], [5.917, 4.004, 7.834], [6.868, 8.886, 10.033], [9.182, 13.638, 8.718], [7.33, 13.785, 5.007], [2.8, 2.81, 0.247], [13.263, 3.554, 4.739], [4.727, 1.417, 11.027], [3.991, 13.473, 13.821], [5.061, 11.6, 11.376], [4.06, 5.754, 4.999], [4.449, 11.697, 5.622], [0.988, 4.183, 9.085], [0.507, 13.811, 0.983], [13.922, 0.347, 3.673], [2.266, 8.93, 5.378], [13.427, 10.2, 10.391], [0.425, 6.686, 10.727], [1.063, 1.451, 6.498], [9.853, 9.154, 2.216], [14.299, 0.87, 9.865], [11.116, 8.194, 5.383], [8.025, 2.274, 6.532], [10.021, 9.645, 8.51], [1.256, 6.912, 14.226], [6.444, 13.663, 13.523], [5.671, 5.313, 1.292]], "S": [[2.879, 1.39, 7.795], [7.015, 11.757, 12.413], [7.964, 1.464, 4.426], [1.283, 13.38, 10.032], [3.414, 11.551, 12.827], [3.366, 10.435, 4.107], [7.753, 14.113, 0.872], [7.835, 8.427, 2.732], [1.019, 3.403, 5.401], [2.742, 12.012, 7.111], [11.02, 7.626, 1.175], [4.805, 9.737, 10.238], [8.145, 10.566, 9.314], [7.47, 13.269, 7.147], [8.658, 12.372, 3.925], [3.157, 0.77, 12.657], [1.158, 14.139, 5.074], [12.288, 1.5, 4.623], [5.675, 7.28, 4.866], [10.995, 9.934, 4.004], [7.715, 4.511, 6.573], [5.869, 11.14, 1.692], [3.168, 8.579, 7.374], [13.631, 1.284, 7.756], [5.111, 13.552, 4.573], [9.509, 8.081, 6.968], [14.011, 6.374, 12.802], [2.334, 5.656, 10.451]], "Se": [[2.865, 13.348, 1.536], [0.995, 8.917, 10.033], [6.524, 7.274, 8.347], [13.288, 5.619, 9.36], [5.041, 13.492, 9.764], [13.125, 8.263, 6.633], [0.189, 1.654, 1.807], [6.896, 1.06, 12.083], [5.964, 1.668, 7.489], [3.793, 4.904, 7.19], [9.562, 11.004, 0.742], [4.861, 4.033, 13.904], [6.297, 10.558, 6.517], [13.549, 12.655, 2.629], [2.017, 6.804, 4.35], [0.728, 2.64, 11.086]], "Te": [[10.583, 5.917, 4.129], [12.533, 2.671, 13.589], [12.595, 9.42, 14.372], [3.861, 1.74, 2.519], [5.33, 3.907, 3.534], [10.937, 2.389, 11.39], [8.625, 5.496, 10.68], [10.654, 2.274, 1.314], [10.102, 1.604, 7.847], [6.176, 4.276, 10.439], [11.528, 4.608, 6.381], [13.486, 13.887, 13.156], [7.756, 7.651, 12.163], [13.278, 5.25, 2.711], [11.229, 8.907, 10.712], [8.4, 3.095, 0.074], [11.891, 14.309, 10.454], [3.562, 7.488, 13.14], [14.343, 10.031, 5.236], [14.299, 11.214, 12.676], [0.435, 8.847, 1.433], [13.397, 12.045, 8.508], [4.479, 7.736, 1.344], [1.607, 4.974, 1.589], [8.235, 5.705, 1.055], [10.901, 11.791, 7.266]]}}, "structure_relaxed_by_dft": {"cubic_cell_side_angstrom": 14.492, "positions_angstrom": {"Ge": [[6.928, 9.27, 0.735], [2.98, 13.794, 8.626], [7.797, 12.18, 1.913], [5.349, 8.527, 6.801], [6.012, 4.031, 7.816], [7.01, 8.953, 10.041], [9.274, 13.728, 8.708], [7.345, 13.852, 5.033], [2.79, 2.863, 0.3], [13.457, 3.638, 4.733], [4.633, 1.399, 11.204], [3.911, 13.471, 13.908], [5.149, 11.715, 11.381], [4.093, 5.823, 5.069], [4.481, 11.781, 5.707], [0.881, 4.247, 9.14], [0.507, 13.806, 0.986], [14.125, 0.398, 3.696], [2.309, 8.99, 5.498], [13.569, 10.329, 10.463], [0.383, 6.735, 10.876], [1.11, 1.51, 6.552], [9.917, 9.232, 2.225], [14.411, 0.883, 9.909], [11.242, 8.275, 5.379], [8.09, 2.241, 6.527], [10.146, 9.752, 8.51], [1.225, 6.962, 14.428], [6.366, 13.761, 13.695], [5.737, 5.378, 1.267]], "S": [[2.878, 1.447, 7.934], [7.075, 11.965, 12.457], [8.056, 1.399, 4.417], [1.283, 13.487, 10.072], [3.438, 11.602, 12.748], [3.389, 10.502, 4.21], [7.656, 14.187, 0.97], [7.909, 8.541, 2.814], [1.093, 3.481, 5.458], [2.757, 12.137, 7.184], [11.07, 7.706, 1.133], [4.948, 9.817, 10.277], [8.259, 10.663, 9.309], [7.517, 13.398, 7.188], [8.61, 12.365, 3.977], [3.062, 0.676, 12.773], [1.254, 14.313, 5.119], [12.5, 1.577, 4.649], [5.712, 7.35, 4.914], [11.118, 10.013, 3.989], [7.826, 4.502, 6.558], [5.867, 11.162, 1.667], [3.232, 8.657, 7.49], [13.762, 1.297, 7.785], [5.109, 13.644, 4.632], [9.622, 8.186, 6.975], [14.13, 6.367, 12.984], [2.27, 5.691, 10.483]], "Se": [[2.784, 13.123, 1.484], [1.004, 8.963, 10.212], [6.592, 7.305, 8.395], [13.3, 5.71, 9.529], [5.094, 13.657, 9.811], [13.23, 8.295, 6.688], [0.299, 1.598, 1.764], [6.791, 1.12, 12.328], [5.971, 1.698, 7.405], [3.885, 5.004, 7.278], [9.614, 11.113, 0.779], [4.86, 4.086, 14.038], [6.346, 10.632, 6.559], [13.636, 12.798, 2.725], [2.034, 6.876, 4.462], [0.716, 2.658, 11.133]], "Te": [[10.664, 5.976, 4.16], [12.561, 2.744, 13.715], [12.66, 9.477, 14.469], [3.848, 1.925, 2.66], [5.392, 3.972, 3.56], [11.024, 2.363, 11.491], [8.747, 5.51, 10.689], [10.722, 2.198, 1.302], [10.153, 1.61, 7.91], [6.397, 4.141, 10.425], [11.679, 4.655, 6.347], [13.59, 14.025, 13.286], [7.881, 7.681, 12.152], [13.354, 5.333, 2.69], [11.349, 9.056, 10.73], [8.469, 3.083, 0.098], [12.008, 14.394, 10.552], [3.507, 7.632, 13.345], [0.001, 10.091, 5.389], [14.383, 11.326, 12.781], [0.342, 8.903, 1.486], [13.56, 12.185, 8.566], [4.533, 7.79, 1.398], [1.633, 5.016, 1.694], [8.293, 5.731, 0.987], [11.081, 11.864, 7.267]]}}, "run_times": ["melt and quench on a learned NEP in LAMMPS, and an anneal on PET-MAD-S 1.6, 6 runs (100 atoms): 1,088 to 1,120 s each on 4 vCPUs (AMD EPYC).", "r²SCAN+rVV10 relaxation in VASP, 6 runs (100 atoms): 796 to 1,844 s each on 16 vCPUs (AMD EPYC, Intel Xeon).", "r²SCAN response to a field in VASP, 3 runs (100 atoms): 1,380 to 3,245 s each on 16 vCPUs (AMD EPYC, Intel Xeon).", "r²SCAN+rVV10 force constants in VASP, 3 runs (100 atoms): 660 to 871 s each on 16 vCPUs (AMD EPYC, Intel Xeon).", "r²SCAN+rVV10 elastic constants in VASP, 6 runs (100 atoms): 1,199 to 1,787 s each on 16 vCPUs (AMD EPYC, Intel Xeon).", "HSE06 levels in VASP, 4 runs (100 atoms): 194 to 232 s each on 16 vCPUs (AMD EPYC, Intel Xeon).", "r²SCAN optical spectrum in VASP, 4 runs (100 atoms): 461 to 1,693 s each on 16 vCPUs (AMD EPYC, Intel Xeon).", "r²SCAN response to a field in VASP, with no result: 7,849 s on 16 vCPUs (AMD EPYC)."]}